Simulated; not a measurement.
{"formula": "ScZrRuAg", "space_group": "P4mm", "property": "orbital make-up of the electronic states", "method": {"name": "r²SCAN, with Löwdin's projections of the states", "program": "our DFT code", "known_error": "In our tests on 61 crystals, our DFT code and VASP agreed within 0.05 eV on a centre and 1 point on a share nine times in ten, but another choice of orbitals often changes a share by 10 to 60% of itself, and typically moves a centre by 0.1 eV, or by 0.3 for an early metal's d and 0.7 for a metal's p."}, "notes": ["Our DFT code projects the states on free atoms' orbitals, made orthogonal by Löwdin's method, and our own script averages over energy, so counts and shares are approximate.", "A shell's centre is the mean energy of the middle 80% of its filled states, over all its element's atoms, and its marks are the means around their 10% and 90% points. Its count includes its share of the bonds, so a formally empty shell has one too.", "Energies are from the Fermi level, and states are counted down to −12 eV, or −17 for Sc 3d and Zr 4d. A shell may have gaps between its marks, so its centre is a mean and needn't be a level. Weight in a distant band can pull a mark far out, and the centre too.", "Densities of states are of both spins, and are converged to about 5%, except beside narrow peaks and in dips. Those at the Fermi level are averaged over about 0.1 eV, so beside a steep edge they take in its tail.", "The rest of the states lies in shells that aren't named, such as most elements' outer s, or in no orbital, as between the atoms. Most metals' empty p shells aren't projected on, so their neighbours' counts and shares take in part of that weight.", "The d shell of Sc is wide enough to take in part of the neighbours' states, so its weight in the filled states and at the Fermi level can be too high."], "structure": {"cell": {"a": 3.235, "c": 7.083}, "sites": [["Sc", "1a", 0, 0, 0], ["Zr", "1a", 0, 0, 0.4519], ["Ru", "1b", 0.5, 0.5, 0.2319], ["Ag", "1b", 0.5, 0.5, 0.7355]], "relaxed_in": "r²SCAN", "starting_structure": "a calculated one from the Alexandria database"}, "values": {"filled_shells": {"Sc 3d": {"electrons_per_atom": 1.8, "centre_eV": -2.09, "lower_mark_eV": -4.6, "upper_mark_eV": -0.3}, "Zr 4d": {"electrons_per_atom": 3.0, "centre_eV": -2.45, "lower_mark_eV": -4.8, "upper_mark_eV": -0.3}, "Ru 4d": {"electrons_per_atom": 7.4, "centre_eV": -2.61, "lower_mark_eV": -3.8, "upper_mark_eV": -1.5}, "Ag 4d": {"electrons_per_atom": 9.7, "centre_eV": -5.4, "lower_mark_eV": -5.9, "upper_mark_eV": -4.5}}, "states_at_the_fermi_level_per_eV_per_atom": 0.85, "mean_states_per_eV_per_atom_in_ranges_from_the_fermi_level": {"−1.5 to 0 eV": 0.5, "−0.3 to 0 eV": 0.77, "0 to 0.3 eV": 0.8, "0 to 1.5 eV": 0.92}, "shares_at_the_fermi_level_percent": {"Zr 4d": 37, "Sc 3d": 22, "Ru 4d": 15, "Ag 4d": 3, "the rest": 22}, "states_at_the_fermi_level_per_eV_per_atom_of_its_element": {"Sc 3d": 0.75, "Zr 4d": 1.26, "Ru 4d": 0.52, "Ag 4d": 0.093}}, "ground_state": {"method": "r²SCAN", "program": "our DFT code", "energy_above_hull_meV_per_atom": 68, "magnetic_order": "none"}, "notes_on_the_results": {"notes": ["Within 1.5 eV of the Fermi level the density of states, per eV and atom and averaged over about 0.1 eV, is highest (1.64) at +1.25 eV. Within 1.5 eV of the Fermi level it is lowest (0.25) at −0.80 eV."]}, "run_times": {"this_property": ["Our DFT code, r²SCAN single point with density of states (4 atoms, 605 k-points, 4,000-point k-mesh for the density of states): 35 s on 4 vCPUs (AMD EPYC)."]}}